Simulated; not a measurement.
{"formula": "Fe2Co2Ni3", "space_group": "C2/m", "property": "magnetocrystalline anisotropy and orbital moments", "method": {"name": "r²SCAN with spin–orbit coupling, in the projected form, by second variation, summed by tetrahedra, without the spins' canting", "program": "dft", "known_error": "On 20 ferromagnetic metals in our tests, given their measured structures and orders, it had the measured easy direction for 16 and the anisotropy constant within a factor of two for 10, but another order can reverse its sign. r²SCAN has no unique form for spins that can tilt. On 60 random magnets with small cells, in the DFT code but with smearing, older PAW data and coarser k-meshes, the spin–orbit part in its multicollinear form, which we trust less, differed from the projected form's by a median of 21%, and had the other sign for 6."}, "notes": ["The anisotropy field is 2K/M, the magnetic hardness is √(K/μ₀M²), and the bound on the energy product is for a coercivity as large as that field.", "The anisotropy is for 0 K, and includes the dipolar energy. We haven't tested the orbital moments against measurements.", "An element's sites are numbered as they come in the structure.", "The remaining notes are on the crystal's structure and ground state.", "r²SCAN puts the magnetic metals Cr, Fe and Co too low in energy beside many of their compounds, so one that has been made can seem unstable, most of all where that element is among its competing phases.", "r²SCAN can give a metal moments that are too large, or that the real one lacks, and can choose the wrong order."], "structure": {"cell": {"a": 8.5, "b": 3.115, "c": 5.924, "beta": 99.33}, "sites": [["Fe", "4i", 0.4302, 0, 0.2785], ["Co", "4i", 0.1436, 0, 0.4297], ["Ni", "2a", 0, 0, 0], ["Ni", "4i", 0.2843, 0, 0.8572]], "relaxed_in": "r²SCAN", "starting_structure": "a calculated one from the Alexandria database"}, "values": {"anisotropy_constant_MJ_per_m3": 0.16, "anisotropy_energy_meV_per_magnetic_atom": 0.011, "easy_axis": "[0.17 0 1]", "hard_axis": "[1 0 −0.13]", "direction_is_clear_of_the_k_point_error": true, "anisotropy_field_T": 0.23, "magnetic_hardness_parameter": 0.26, "bound_on_the_energy_product_kJ_per_m3": 272, "spin_magnetisation_T": 1.74, "orbital_moments_μB": {"spins along [0.17 0 1]": {"Fe": 0.052, "Co": 0.073, "Ni1": 0.049, "Ni2": 0.047}, "spins along b": {"Fe": 0.053, "Co": 0.07, "Ni1": 0.048, "Ni2": 0.051}}}, "ground_state": {"method": "r²SCAN", "program": "dft", "energy_above_hull_meV_per_atom": 87, "magnetic_order": "ferromagnetic"}, "notes_on_the_results": {"notes": ["Spin–orbit coupling is added to the collinear state by second variation. In r²SCAN the spin moments within atomic spheres are Fe 3.04, Co 1.97, Ni1 0.74, Ni2 0.73 μB. The magnetic atoms are taken to be those of Fe, Co, Ni1 and Ni2.", "The easiest direction is [0.17 0 1]. Spins along b cost 0.0108 meV per magnetic atom more, and along [1 0 −0.13], the hardest, 0.0445. The barrier between the first two is K = 0.157 MJ/m³, to within about 0.037 from the k-points and how they are summed.", "In meV per magnetic atom, the energy along b less that along [0.17 0 1] is made of +0.0224 from spin–orbit coupling in second variation with smearing, −0.0051 from removing the smearing and −0.0065 from the dipolar fields between the atoms (without a sample's shape). Half the change in each element's spin–orbit energy is Fe +0.0089, Co −0.0024, Ni +0.0159. That splits what two elements cause together equally between them, and would add up to the first part if second order were exact.", "Orbital moments are means over a site's atoms, projected on orthogonalised (Löwdin) atomic orbitals, in second variation, and positive where parallel to the atom's spin.", "The dipolar part is summed over the spin density of the run without spin–orbit coupling. It leaves out each atom's field on itself, taking an atom to be all the points that lie nearest to it. With touching spheres as the atoms, it would be −0.0064 meV per magnetic atom, in place of −0.0065.", "In its projected form, r²SCAN sees the spin density only along the direction that is being tested, so a tilt of the spins away from that direction has no exchange field. Symmetry lets the spins cant when they lie along some of these directions. The projected form leaves out the energy of that canting, which can exceed the whole anisotropy, and reverse its sign.", "The finest k-mesh has 4,608 points. The directions' energies are summed on it by tetrahedra, which have no smearing but converge more slowly with the k-mesh. The density, the spin and orbital moments and the elements' shares have a Gaussian smearing of 0.1 eV. The PAW data and the cutoff, of 561 eV, are the defaults of the DFT code."]}, "run_times": {"this_property": ["r²SCAN single point (7 atoms, 576 k-points, spin-polarised): 70 s on 4 vCPUs (Intel Xeon).", "NumPy and SciPy, dipolar sum over the spin density: 4 s on 4 vCPUs (Intel Xeon).", "r²SCAN single point with force-theorem magnetic anisotropy, continued from the converged state (7 atoms, 576 k-points, 4,608-point k-mesh for the non-self-consistent bands, spin-polarised): 12 min on 4 vCPUs (Intel Xeon).", "Together these used 54 vCPU-minutes."]}}